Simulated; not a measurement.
{"series": "Capture at the (0/-1) level of Ta_Hf in Hf₀.₅Zr₀.₅O₂ in hafnia's polar orthorhombic form, with Hf and Zr in alternate (001) planes, alone and with a neighbouring defect", "what_changes": "the neighbour", "about": "These values are gathered from the members' own records, and the series may have further members that aren't given here. A pair of members is compared in the methods that have both. The methods disagree on it if two put it in opposite orders, each by more than any stated margin, and it's otherwise too close to tell if one is within that margin. Signs are counted likewise. A percentage is null where the mean size is within the margin. Agreement between methods doesn't show that they're right.", "quantities": [{"quantity": "the level above the valence band, in eV", "methods_and_checks": ["DFT, in supercells of 120 to 224 sites, with the screened hybrid HSE06, r²SCAN with 1/ε∞ of exact exchange (DD-r²SCAN), the middle-range hybrid HISS and plain r²SCAN. Each has its own band edges and its own curves, along the line between the two charges' minima. A small v is a vacancy. HSE06's levels passed their lab check, missing 55 measured ones, mostly in Si, Ge and GaN, by 0.13 eV on average (10% of the gap), while HISS's and r²SCAN's failed it. HSE06's differences within a host missed by 0.14 eV, nearly their own mean size, its only three in oxides were about 0.4 eV too shallow, and no gate oxide or silicon nitride was checked."], "members": [{"member": "Ta_Hf", "HSE06": 5.09, "DD-r²SCAN": 5.42, "HISS": 5.75, "r²SCAN": 4.22}, {"member": "Ta_Hf–v_Hf", "HSE06": 1.76, "DD-r²SCAN": 2.11, "HISS": 2.28, "r²SCAN": 0.97}, {"member": "Ta_Hf–v_Zr", "HSE06": 1.69, "DD-r²SCAN": 2.03, "HISS": 2.21, "r²SCAN": 0.92}, {"member": "Ta_Hf–H_i", "note": "Its own record has further notes.", "HSE06": 4.81, "DD-r²SCAN": 5.14, "HISS": 5.36, "r²SCAN": 4.07}, {"member": "C_O–Ta_Hf", "note": "It lies on site 4 of O's 4 kinds (2 Hf and 2 Zr at a mean 2.19 Å in the crystal). 0 is never the stable charge. Its own record has further notes.", "HSE06": 2.63, "DD-r²SCAN": 3.07, "HISS": 3.3, "r²SCAN": 1.94}, {"member": "N_O–Ta_Hf", "note": "It lies on site 3 of O's 4 kinds (2 Hf and 2 Zr at a mean 2.19 Å in the crystal).", "HSE06": 5.01, "DD-r²SCAN": 5.35, "HISS": 5.57, "r²SCAN": 4.24}, {"member": "Mg_Hf–Ta_Hf", "note": "0 is never the stable charge.", "DD-r²SCAN": 1.39, "HISS": 1.54, "r²SCAN": 0.25}, {"member": "Al_Hf–Ta_Hf", "HSE06": 4.95, "DD-r²SCAN": 5.29, "HISS": 5.48, "r²SCAN": 4.22}, {"member": "Al_Zr–Ta_Hf", "note": "Its own record has further notes.", "HSE06": 4.89, "DD-r²SCAN": 5.21, "HISS": 5.4, "r²SCAN": 4.13}, {"member": "Sc_Hf–Ta_Hf", "HSE06": 4.83, "DD-r²SCAN": 5.16, "HISS": 5.35, "r²SCAN": 4.09}, {"member": "Ga_Hf–Ta_Hf", "HSE06": 4.94, "DD-r²SCAN": 5.27, "HISS": 5.47, "r²SCAN": 4.2}, {"member": "Sr_Hf–Ta_Hf", "note": "0 is never the stable charge.", "HSE06": 0.92, "DD-r²SCAN": 1.29, "HISS": 1.38, "r²SCAN": 0.27}, {"member": "Ta_Hf–Y_Hf", "note": "Its own record has further notes.", "HSE06": 4.79, "DD-r²SCAN": 5.12, "HISS": 5.31, "r²SCAN": 4.06}, {"member": "Ta_Hf–Y_Zr", "HSE06": 4.79, "DD-r²SCAN": 5.11, "HISS": 5.31, "r²SCAN": 4.05}, {"member": "La_Hf–Ta_Hf", "HSE06": 4.84, "DD-r²SCAN": 5.18, "HISS": 5.37, "r²SCAN": 4.1}, {"member": "La_Zr–Ta_Hf", "HSE06": 4.8, "DD-r²SCAN": 5.13, "HISS": 5.33, "r²SCAN": 4.06}]}, {"quantity": "the mean of the two charges' relaxation energies, in eV", "methods_and_checks": ["DFT, in supercells of 120 to 224 sites, with the screened hybrid HSE06, r²SCAN with 1/ε∞ of exact exchange (DD-r²SCAN), the middle-range hybrid HISS and plain r²SCAN. Each has its own band edges and its own curves, along the line between the two charges' minima. A small v is a vacancy. These missed their lab check: 20 in HSE06, mostly in GaN, were too large by 0.17 eV on average (53% of their mean), as an offset and not a factor, though changes within a host were good to 28%."], "members": [{"member": "Ta_Hf", "note": "r²SCAN's rests on an extended curve.", "HSE06": 0.78, "DD-r²SCAN": 0.84, "HISS": 0.91, "r²SCAN": 0.64}, {"member": "Ta_Hf–v_Hf", "note": "r²SCAN's rests on an extended curve.", "HSE06": 1.54, "DD-r²SCAN": 1.58, "HISS": 1.67, "r²SCAN": 1.27}, {"member": "Ta_Hf–v_Zr", "note": "r²SCAN's rests on an extended curve.", "HSE06": 1.54, "DD-r²SCAN": 1.59, "HISS": 1.68, "r²SCAN": 1.27}, {"member": "Ta_Hf–H_i", "note": "Its own record has further notes. r²SCAN's rests on an extended curve.", "HSE06": 0.86, "DD-r²SCAN": 0.91, "HISS": 0.97, "r²SCAN": 0.73}, {"member": "C_O–Ta_Hf", "note": "It lies on site 4 of O's 4 kinds (2 Hf and 2 Zr at a mean 2.19 Å in the crystal). 0 is never the stable charge. Its own record has further notes.", "HSE06": 1.08, "DD-r²SCAN": 1.12}, {"member": "N_O–Ta_Hf", "note": "It lies on site 3 of O's 4 kinds (2 Hf and 2 Zr at a mean 2.19 Å in the crystal). r²SCAN's rests on an extended curve.", "HSE06": 0.84, "DD-r²SCAN": 0.9, "r²SCAN": 0.72}, {"member": "Mg_Hf–Ta_Hf", "note": "0 is never the stable charge. HSE06's, DD-r²SCAN's and r²SCAN's rest on an extended curve.", "HSE06": 1.34, "DD-r²SCAN": 1.44, "HISS": 1.55, "r²SCAN": 1.03}, {"member": "Al_Hf–Ta_Hf", "note": "r²SCAN's rests on an extended curve.", "HISS": 1.02, "r²SCAN": 0.75}, {"member": "Al_Zr–Ta_Hf", "note": "Its own record has further notes. r²SCAN's rests on an extended curve.", "HSE06": 0.91, "DD-r²SCAN": 0.97, "HISS": 1.04, "r²SCAN": 0.78}, {"member": "Sc_Hf–Ta_Hf", "note": "r²SCAN's rests on an extended curve.", "HSE06": 0.88, "DD-r²SCAN": 0.94, "r²SCAN": 0.73}, {"member": "Ga_Hf–Ta_Hf", "note": "r²SCAN's rests on an extended curve.", "HSE06": 0.88, "DD-r²SCAN": 0.94, "HISS": 1.01, "r²SCAN": 0.74}, {"member": "Sr_Hf–Ta_Hf", "note": "0 is never the stable charge. HSE06's, DD-r²SCAN's and r²SCAN's rest on an extended curve.", "HSE06": 1.45, "DD-r²SCAN": 1.52, "HISS": 1.61, "r²SCAN": 1.17}, {"member": "Ta_Hf–Y_Hf", "note": "Its own record has further notes. r²SCAN's rests on an extended curve.", "HSE06": 0.85, "DD-r²SCAN": 0.9, "HISS": 0.97, "r²SCAN": 0.71}, {"member": "Ta_Hf–Y_Zr", "note": "r²SCAN's rests on an extended curve.", "HSE06": 0.9, "HISS": 1.02, "r²SCAN": 0.76}, {"member": "La_Hf–Ta_Hf", "note": "r²SCAN's rests on an extended curve.", "DD-r²SCAN": 0.94, "HISS": 1.01, "r²SCAN": 0.74}, {"member": "La_Zr–Ta_Hf", "note": "r²SCAN's rests on an extended curve.", "HISS": 1.01, "r²SCAN": 0.75}]}, {"quantity": "the classical barrier to capturing an electron, in eV, where the level is in the gap and the curves give one under 2.5", "methods_and_checks": ["DFT, in supercells of 120 to 224 sites, with the screened hybrid HSE06, r²SCAN with 1/ε∞ of exact exchange (DD-r²SCAN), the middle-range hybrid HISS and plain r²SCAN. Each has its own band edges and its own curves, along the line between the two charges' minima. A small v is a vacancy. These missed their lab check: half of 16 in HSE06 were 0.12 to 2.3 eV where the measured activation energy is under 0.09, so a high one doesn't show that the real capture is slow."], "members": [{"member": "Ta_Hf", "note": "DD-r²SCAN's and r²SCAN's rest on an extended curve.", "HSE06": 0.01, "DD-r²SCAN": 0.01, "HISS": 0.01, "r²SCAN": 0.05}, {"member": "Ta_Hf–v_Hf"}, {"member": "Ta_Hf–v_Zr"}, {"member": "Ta_Hf–H_i", "note": "Its own record has further notes. DD-r²SCAN's, HISS's and r²SCAN's rest on an extended curve.", "HSE06": 0.0, "DD-r²SCAN": 0.03, "HISS": 0.01, "r²SCAN": 0.03}, {"member": "C_O–Ta_Hf", "note": "It lies on site 4 of O's 4 kinds (2 Hf and 2 Zr at a mean 2.19 Å in the crystal). 0 is never the stable charge. Its own record has further notes."}, {"member": "N_O–Ta_Hf", "note": "It lies on site 3 of O's 4 kinds (2 Hf and 2 Zr at a mean 2.19 Å in the crystal). DD-r²SCAN's and r²SCAN's rest on an extended curve.", "HSE06": 0.01, "DD-r²SCAN": 0.01, "HISS": 0.0, "r²SCAN": 0.07}, {"member": "Mg_Hf–Ta_Hf", "note": "0 is never the stable charge."}, {"member": "Al_Hf–Ta_Hf", "note": "DD-r²SCAN's and r²SCAN's rest on an extended curve.", "HSE06": 0.01, "DD-r²SCAN": 0.01, "HISS": 0.0, "r²SCAN": 0.08}, {"member": "Al_Zr–Ta_Hf", "note": "Its own record has further notes. DD-r²SCAN's and r²SCAN's rest on an extended curve.", "HSE06": 0.01, "DD-r²SCAN": 0.01, "HISS": 0.0, "r²SCAN": 0.07}, {"member": "Sc_Hf–Ta_Hf", "note": "DD-r²SCAN's, HISS's and r²SCAN's rest on an extended curve.", "HSE06": 0.0, "DD-r²SCAN": 0.02, "HISS": 0.01, "r²SCAN": 0.04}, {"member": "Ga_Hf–Ta_Hf", "note": "DD-r²SCAN's and r²SCAN's rest on an extended curve.", "HSE06": 0.01, "DD-r²SCAN": 0.01, "HISS": 0.0, "r²SCAN": 0.07}, {"member": "Sr_Hf–Ta_Hf", "note": "0 is never the stable charge."}, {"member": "Ta_Hf–Y_Hf", "note": "Its own record has further notes. DD-r²SCAN's and r²SCAN's rest on an extended curve.", "HSE06": 0.0, "DD-r²SCAN": 0.04, "HISS": 0.01, "r²SCAN": 0.03}, {"member": "Ta_Hf–Y_Zr", "note": "DD-r²SCAN's, HISS's and r²SCAN's rest on an extended curve.", "HSE06": 0.0, "DD-r²SCAN": 0.03, "HISS": 0.01, "r²SCAN": 0.03}, {"member": "La_Hf–Ta_Hf", "note": "DD-r²SCAN's, HISS's and r²SCAN's rest on an extended curve.", "HSE06": 0.0, "DD-r²SCAN": 0.02, "HISS": 0.0, "r²SCAN": 0.04}, {"member": "La_Zr–Ta_Hf", "note": "DD-r²SCAN's, HISS's and r²SCAN's rest on an extended curve.", "HSE06": 0.0, "DD-r²SCAN": 0.02, "HISS": 0.01, "r²SCAN": 0.03}]}, {"quantity": "the classical barrier to capturing a hole, in eV, where the level is in the gap and the curves give one under 2.5", "methods_and_checks": ["DFT, in supercells of 120 to 224 sites, with the screened hybrid HSE06, r²SCAN with 1/ε∞ of exact exchange (DD-r²SCAN), the middle-range hybrid HISS and plain r²SCAN. Each has its own band edges and its own curves, along the line between the two charges' minima. A small v is a vacancy. These missed their lab check: half of 16 in HSE06 were 0.12 to 2.3 eV where the measured activation energy is under 0.09, so a high one doesn't show that the real capture is slow."], "members": [{"member": "Ta_Hf", "note": "HSE06's is over 2.5."}, {"member": "Ta_Hf–v_Hf", "note": "HSE06's, DD-r²SCAN's, HISS's and r²SCAN's rest on an extended curve.", "HSE06": 0.02, "DD-r²SCAN": 0.07, "HISS": 0.07, "r²SCAN": 0.01}, {"member": "Ta_Hf–v_Zr", "note": "HSE06's, DD-r²SCAN's, HISS's and r²SCAN's rest on an extended curve.", "HSE06": 0.01, "DD-r²SCAN": 0.05, "HISS": 0.05, "r²SCAN": 0.01}, {"member": "Ta_Hf–H_i", "note": "Its own record has further notes. HSE06's is over 2.5."}, {"member": "C_O–Ta_Hf", "note": "It lies on site 4 of O's 4 kinds (2 Hf and 2 Zr at a mean 2.19 Å in the crystal). 0 is never the stable charge. Its own record has further notes. HSE06's, DD-r²SCAN's, HISS's and r²SCAN's rest on an extended curve."}, {"member": "N_O–Ta_Hf", "note": "It lies on site 3 of O's 4 kinds (2 Hf and 2 Zr at a mean 2.19 Å in the crystal). HSE06's is over 2.5."}, {"member": "Mg_Hf–Ta_Hf", "note": "0 is never the stable charge. HSE06's, DD-r²SCAN's and r²SCAN's rest on an extended curve.", "HSE06": 0.02, "DD-r²SCAN": 0.0, "HISS": 0.0}, {"member": "Al_Hf–Ta_Hf", "note": "HSE06's is over 2.5."}, {"member": "Al_Zr–Ta_Hf", "note": "Its own record has further notes. HSE06's is over 2.5."}, {"member": "Sc_Hf–Ta_Hf", "note": "HSE06's is over 2.5."}, {"member": "Ga_Hf–Ta_Hf", "note": "HSE06's is over 2.5."}, {"member": "Sr_Hf–Ta_Hf", "note": "0 is never the stable charge. HSE06's, DD-r²SCAN's and r²SCAN's rest on an extended curve.", "HSE06": 0.03, "DD-r²SCAN": 0.0, "HISS": 0.0}, {"member": "Ta_Hf–Y_Hf", "note": "Its own record has further notes. HSE06's is over 2.5."}, {"member": "Ta_Hf–Y_Zr", "note": "HSE06's is over 2.5."}, {"member": "La_Hf–Ta_Hf", "note": "HSE06's is over 2.5."}, {"member": "La_Zr–Ta_Hf", "note": "HSE06's is over 2.5."}]}]}